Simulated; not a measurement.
{"formula": "CuFe5O8", "space_group": "F-43m", "property": "phonon spectrum", "method": {"name": "harmonic phonons by finite displacements in r²SCAN+U", "program": "The DFT code for the forces and phonopy 4.13 for the interpolation, with our own scripts for the force constants and sums", "known_error": "In our tests of r²SCAN on magnetic insulators, mostly with a U, the highest optical frequency at Γ, without any longitudinal shift, was typically 1% from the measured one and at worst 35% (17 crystals), and the entropy, which lacks the spins' part, up to 22% too low (4)."}, "notes": ["The force constants are from frozen waves at 3 distinct wavevectors, on a superlattice that is at least 11 Å across.", "The sums over the modes are given whether or not the crystal survives to each temperature, and leave out anharmonicity, thermal expansion and the spins' part.", "The forces are those of its calculated ferrimagnetic order at 0 K.", "An instability between the calculated wavevectors could be missed, as could a weak one to a uniform strain.", "The Debye temperature is that of a Debye spectrum with the same mean frequency, and can lie far from the usual one, which rests on the sound waves.", "The dispersion's lines are in the reciprocal axes of the conventional cell, and run from Γ up to the wave that doubles the primitive cell. A point with * is interpolated, which is least sure for the lowest branches, and can make a real mode imaginary. Without the LO–TO splitting, its longitudinal modes may be too low at ζ = 0, and any interpolated point is less sure.", "The remaining notes are on the crystal's structure and ground state.", "r²SCAN binds monovalent Cu in oxides too weakly against divalent Cu and the metal, by about 0.1 eV for each Cu atom in our test against measurement. So it makes Cu₂O unstable against CuO and Cu, though the real one is stable.", "r²SCAN+U can choose the wrong magnetic order, or give one to a crystal that really has none."], "caution": "Some of these results are doubtful; see the notes after them.", "structure": {"cell": {"a": 8.433}, "sites": [["Cu", "4a", 0, 0, 0], ["Fe", "4c", 0.25, 0.25, 0.25], ["Fe", "16e", 0.6276, 0.6276, 0.6276], ["O", "16e", 0.3813, 0.3813, 0.3813], ["O", "16e", 0.8644, 0.8644, 0.8644]], "relaxed_in": "r²SCAN+U (U = 2.5 eV on Fe)", "starting_structure": "a calculated one from the Alexandria database"}, "values": {"has_imaginary_modes": false, "highest_frequency_cm-1": 649, "optical_frequencies_at_gamma_cm-1": [115, 115, 115, 141, 141, 141, 201, 201, 201, 209, 209, 321, 321, 321, 324, 324, 324, 341, 341, 341, 348, 348, 370, 370, 370, 407, 465, 465, 465, 470, 470, 517, 517, 517, 555, 555, 555, 625, 649], "frequencies_at_zone_boundary_cm-1": {"L": [83, 83, 110, 120, 120, 134, 159, 159, 181, 181, 212, 235, 244, 244, 273, 300, 300, 331, 332, 332, 335, 335, 364, 364, 364, 369, 396, 396, 440, 454, 454, 472, 472, 503, 517, 517, 542, 542, 551, 600, 607, 636], "X": [97, 97, 121, 121, 136, 157, 163, 163, 182, 186, 236, 238, 241, 241, 267, 267, 321, 326, 333, 333, 340, 340, 356, 356, 382, 382, 399, 415, 433, 448, 453, 488, 489, 489, 519, 519, 529, 529, 563, 593, 604, 629]}, "dispersion_cm-1": {"(ζ, 0, 0)": {"ζ = 0": [0, 0, 0, 115, 115, 115, 141, 141, 141, 201, 201, 201, 209, 209, 321, 321, 321, 324, 324, 324, 341, 341, 341, 348, 348, 370, 370, 370, 407, 465, 465, 465, 470, 470, 517, 517, 517, 555, 555, 555, 625, 649], "ζ = 1/2*": [68, 68, 119, 119, 123, 136, 150, 152, 152, 187, 198, 211, 211, 247, 305, 305, 323, 326, 334, 334, 336, 345, 345, 366, 374, 377, 377, 394, 397, 456, 461, 472, 472, 479, 516, 516, 542, 550, 550, 573, 613, 644], "ζ = 1": [97, 97, 121, 121, 136, 157, 163, 163, 182, 186, 236, 238, 241, 241, 267, 267, 321, 326, 333, 333, 340, 340, 356, 356, 382, 382, 399, 415, 433, 448, 453, 488, 489, 489, 519, 519, 529, 529, 563, 593, 604, 629]}, "(ζ, ζ, 0)": {"ζ = 0": [0, 0, 0, 115, 115, 115, 141, 141, 141, 201, 201, 201, 209, 209, 321, 321, 321, 324, 324, 324, 341, 341, 341, 348, 348, 370, 370, 370, 407, 465, 465, 465, 470, 470, 517, 517, 517, 555, 555, 555, 625, 649], "ζ = 1/2*": [79, 97, 116, 125, 130, 132, 154, 166, 176, 181, 198, 221, 237, 249, 289, 298, 305, 330, 333, 336, 340, 347, 355, 357, 361, 375, 393, 400, 430, 451, 452, 476, 482, 493, 514, 519, 540, 541, 555, 591, 606, 640], "ζ = 1": [97, 97, 121, 121, 136, 157, 163, 163, 182, 186, 236, 238, 241, 241, 267, 267, 321, 326, 333, 333, 340, 340, 356, 356, 382, 382, 399, 415, 433, 448, 453, 488, 489, 489, 519, 519, 529, 529, 563, 593, 604, 629]}, "(ζ, ζ, ζ)": {"ζ = 0": [0, 0, 0, 115, 115, 115, 141, 141, 141, 201, 201, 201, 209, 209, 321, 321, 321, 324, 324, 324, 341, 341, 341, 348, 348, 370, 370, 370, 407, 465, 465, 465, 470, 470, 517, 517, 517, 555, 555, 555, 625, 649], "ζ = 1/4*": [54, 54, 113, 115, 122, 122, 149, 149, 154, 186, 186, 216, 229, 229, 313, 315, 315, 326, 329, 329, 336, 336, 352, 352, 368, 385, 386, 386, 395, 461, 461, 470, 470, 479, 516, 516, 539, 550, 550, 571, 616, 647], "ζ = 1/2": [83, 83, 110, 120, 120, 134, 159, 159, 181, 181, 212, 235, 244, 244, 273, 300, 300, 331, 332, 332, 335, 335, 364, 364, 364, 369, 396, 396, 440, 454, 454, 472, 472, 503, 517, 517, 542, 542, 551, 600, 607, 636]}}, "density_of_states": {"bin_width_cm-1": 40, "percent_of_modes": [0, 1, 6, 10, 8, 5, 5, 5, 17, 8, 4, 8, 9, 7, 3, 4, 1]}, "mean_frequency_cm-1": 342, "mean_frequency_by_element_cm-1": {"Cu": 142, "Fe": 242, "O": 429}, "debye_temperature_of_the_mean_frequency_K": 656, "widest_gap_cm-1": 0, "zero_point_energy_meV_per_atom": 63.6, "vibrational_free_energy_meV_per_atom": {"50 K": 63, "100 K": 62, "200 K": 54, "298 K": 39, "600 K": -46, "1000 K": -214}, "vibrational_entropy_J_per_K_mol_atoms": {"50 K": 0.9, "100 K": 4.0, "200 K": 11.7, "298 K": 18.8, "600 K": 34.0, "1000 K": 46.2}, "isochoric_heat_capacity_J_per_K_mol_atoms": {"50 K": 2.3, "100 K": 7.2, "200 K": 15.4, "298 K": 19.6, "600 K": 23.4, "1000 K": 24.4}, "isochoric_specific_heat_at_298_K_J_per_g_K": 0.581, "mean_on_site_force_constant_N_per_m": {"Cu": 90, "Fe": 237, "O": 187}, "rms_displacement_along_one_axis_at_298_K_Å": {"Cu": 0.091, "Fe": 0.071, "O": 0.074}, "rms_displacement_along_one_axis_at_0_K_Å": {"Cu": 0.046, "Fe": 0.04, "O": 0.053}}, "ground_state": {"method": "r²SCAN+U", "program": "dft", "energy_above_hull_meV_per_atom": 56, "magnetic_order": "ferrimagnetic"}, "notes_on_the_results": {"notes": ["With so small a gap the electrons are smeared by 0.15 eV, as a metal's are, which can put some of them across it.", "The band gap in r²SCAN+U is too small for Born charges, so the LO–TO splitting is left out near Γ, and the top of each band of modes may be too low. So may the highest frequency, and any gap between the bands may be too wide or not be real.", "The zone's boundary is listed only where a wave doubles the cell. The softest mode there has 55% of its kinetic energy on Fe, 26% on Cu and 19% on O, and moves the atoms mostly across the wavevector. Cu moves furthest.", "The spectrum has no gap wider than 6 cm⁻¹.", "The remaining notes are on the crystal's structure and ground state.", "Learned potentials relaxed some other structures of this formula and put them higher, and DFT didn't calculate them, so one may still be lower.", "The crystal has moments on Cu, which has no U, and in our tests on such compounds so narrow a gap in r²SCAN+U was typically a seventh of HSE06's."]}, "run_times": {"this_property": ["r²SCAN+U single point (14 atoms, 8×8×8 k-mesh, spin-polarised): 40 s on 4 vCPUs (AMD EPYC).", "r²SCAN+U single point, 24 runs (spin-polarised): from 52 s (14 atoms, 8×8×8 k-mesh) to 3.5 min (28 atoms, 256 k-points) on 16 vCPUs (AMD EPYC), summing to 51 min.", "phonopy, phonon spectrum and thermal properties from given force constants (14 atoms): 2 s on 4 vCPUs (AMD EPYC).", "phonopy, phonon density of states from given force constants (14 atoms): 3 s on 4 vCPUs (AMD EPYC).", "phonopy, phonon dispersion from given force constants (14 atoms): 1 s on 4 vCPUs (AMD EPYC).", "Together these used 14 vCPU-hours."]}}